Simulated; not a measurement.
{"formula": "Na4Sc3MoO8", "space_group": "R-3m", "property": "magnetic ground state among collinear orders", "method": {"name": "r²SCAN+U (U = 2.7 eV on Mo)", "program": "dft", "known_error": "On oxides and halides with a U in our tests, it told rightly whether a magnet has a net moment or is an antiferromagnet in 158 of 184, missed measured ordered moments by 0.3 μB on average, and gave an order to 10 of 11 that really have none. Its competing phases and elements may have used any of our builds. Put on one zero, their energies agreed within 0.13 meV per atom in nine of ten, but about one magnetic run in fifty ended in another state."}, "notes": ["The moments are spins alone, and a site's is that within a sphere whose radius is about 0.4 of its atom's shortest bond. That holds only a third to three quarters of a 4d or 5d ion's spin.", "A label such as O2 counts that element's sites, in the structure's order.", "The gap in r²SCAN+U may be too narrow, but a U on Mo or W can also open a gap in a crystal that is really a metal."], "caution": "Some of these results are doubtful; see the notes after them.", "values": {"magnetic_order": "antiferromagnetic", "kind_of_order_is_decided_in_this_method": true, "net_moment_μB_per_formula_unit": 0.0, "site_moments_μB": {"Mo": [1.76, -1.76], "O2": [0.04, -0.04]}, "list_of_orders": [{"order": "the ground state's order (spins opposed in 2/3 of the Mo–Mo pairs at 6.32 Å and 2/3 at 6.51 Å)", "energy_meV_per_magnetic_atom": -4.9}, {"order": "spins opposed in 2/3 of the Mo–Mo pairs at 6.32 Å and 1/3 at 6.51 Å", "energy_meV_per_magnetic_atom": -4.6}, {"order": "spins opposed in none of the Mo–Mo pairs at 6.32 Å and all at 6.51 Å", "energy_meV_per_magnetic_atom": -1.1}, {"order": "parallel spins", "energy_meV_per_magnetic_atom": 0}]}, "structure": {"cell": {"a": 6.319, "c": 16.183}, "sites": [["Na", "3a", 0, 0, 0], ["Na", "9e", 0.5, 0, 0], ["Sc", "9d", 0.5, 0, 0.5], ["Mo", "3b", 0, 0, 0.5], ["O", "6c", 0, 0, 0.2349], ["O", "18h", 0.1644, 0.8356, 0.0975]], "relaxed_in": "r²SCAN+U (U = 2.7 eV on Mo)", "starting_structure": "a calculated one from the Alexandria database"}, "ground_state": {"method": "r²SCAN+U", "program": "dft", "energy_above_hull_meV_per_atom": 0}, "notes_on_the_results": {"notes": ["By their coarse meshes of k-points, the list's energies can be several meV off.", "Spins are opposed in 2/3 of the Mo–Mo pairs at 6.32 Å and in 2/3 at 6.51 Å. The spins form alternating (012) layers, 4.5 Å apart. With its spins parallel, the net moment is 3.00 μB per formula unit, which counts the spin outside the spheres too.", "This is the lowest state found from five collinear starts. The list's distances and energies, per Mo, are from rougher runs with fewer k-points, on the structure relaxed from parallel spins. With the full k-points, and relaxed only where that promised a gain, this state lies 4.9 meV per Mo below parallel spins. Relaxing this order promised next to no gain, so its structure is the one to which the parallel start relaxed. The list leaves out the state without moments, which lies at +2651."]}}